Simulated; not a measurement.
{"fragment": "Si3H8", "formula": "Si3H8", "covered_by": "iPr-dad*, 1 in the cell, or 0.7 a nm²", "abbreviations": {"iPr-dad": "1,4-diisopropyl-1,4-diazabutadiene, C8H16N2"}, "face": "CoSi₂(111)", "about": "Part of a network of reactions for the thermal atomic layer deposition of CoSi2 on itself. The slab was cut from the crystal at rev-vdW-DF2's lattice (a = 5.349 Å), and is 10.7 Å thick, with its lowest 50% of atoms held and Si outermost. In rev-vdW-DF2 it had the lowest surface energy of 18 endings of 9 low-index faces that aren't polar, each in its smallest cell, at chemical potentials midway between those of the film's equilibria with its two neighbouring solids. In rev-vdW-DF2's tests of this slab with Cl, CO and an adatom, a finer k-mesh than the energies' moved an energy of adsorption by up to 0.02 eV (1.6%), a wider cell (where the site was the same) by 0.01 eV (1.2%), and more held layers by 0.09 eV (7.5%), where the percentages are of those energies' mean size.", "method": "Plane-wave PAW DFT in our DFT code. rev-vdW-DF2 made the structures and vibrations, from starts that learned potentials proposed, and r²SCAN+rVV10, optB88-vdW and RPBE are single points on those structures. optB88-vdW is close kin to rev-vdW-DF2, so their agreement shows little. RPBE has no dispersion, so it binds large fragments too weakly, to the slab and to each other. A star marks what is adsorbed. Energies are electronic, with no zero-point energy unless they say so. PET-MAD ran with D3 dispersion. The slab is Co48Si96, with its lowest 72 atoms held, in a cell of 1.49 nm² by 30 Å, with a dipole correction. Its k-mesh is 2×2 shifted for structures and 3×3 shifted for energies, which are extrapolated from a Gaussian smearing of 0.2 eV. Each energy had a search for lower electronic states. rev-vdW-DF2's also tested for a magnet, and the other methods have spin only where it found one. In a bond or a structure the slab's atoms are marked (s) and the layer's (l), and z is from the slab's highest atom under the layer alone. Atoms count as bonded within 1.22 times the sum of their covalent radii plus 0.1 Å, and hollows of different stacking aren't told apart. Wavenumbers are with the slab held still, so by the reduced mass the stretch of a bond to one of its atoms is too low, by up to about half where that atom is much the lighter. The layer is held still too, so the stretch of a heavy atom's bond to one of its light atoms can be several times too low. The layer's copies are spectators, and whatever the equation names is added to them. Every structure has that same count, which stay whole on the slab but are arranged anew, and its energy is taken against the layer alone, as its own search arranged it, which needn't be the lowest way. What is added can squeeze the spectators into the rest of a small cell, which can cost more than on a wide face at this coverage. Only a metal atom that is added, bare or in a complex, may bond to spectators, and not if one of its ligands is their like. Any other bond to one counts as another species, and so as another step. Whether such a layer would form, or last at a process's temperature, isn't tested here.", "the_layer_alone_in_rev-vdW-DF2": {"copies_by_their_bonds": {"N to 1 Co and 1 Si (×2)": 1}}, "known_errors": ["Against 9 binding energies of H, O and small molecules on Ru, Rh and Ir, derived from measurements, the mean absolute error was 0.33 eV (29% of the mean size) in rev-vdW-DF2, 0.49 (43%) in r²SCAN+rVV10, 0.33 (29%) in optB88-vdW and 0.29 (25%) in RPBE. In rev-vdW-DF2, all of them were too strong. RPBE's error is mostly that of NH₃ and two alkanes, which it binds too weakly or not at all. In rev-vdW-DF2, 7 differences between them of over 0.2 eV (0.61 on average) were 25% off, and 100% had the right sign. So rev-vdW-DF2 missed our pass mark (0.2 eV and 25%, with differences under 50% off and 85% right in sign). Trends between faces are barely tested. No measured case had a halogen, a precursor or a large ligand, or was on Mo or a compound.", "That check is of clean faces. Among spectators only two values were checked, water's binding among O on Ru and CO's barrier to burning among O on Rh (with 0.44 of a layer, against the measured 0.5), and the mean absolute error was 0.18 eV (20% of the mean size) in rev-vdW-DF2, 0.33 (37%) in r²SCAN+rVV10, 0.18 (21%) in optB88-vdW and 0.27 (30%) in RPBE. These are too few for a pass.", "A lower arrangement may exist. A fragment that is no step's reactant has seldom had such a start.", "Of 161 random states and tops on covered faces, a search twice as long from another seed found one lower by over 0.1 eV for 29 (18%), by 1.12 eV at most, and only a higher one for 25. It found one for 1 of the 2 that had none.", "In 14 random cases with no spin in the narrower cells, VASP's r²SCAN+rVV10 gave the saddles' heights over their two ends within 0.008 eV of this program's on average (1.0% of their mean size), and 0.04 eV at worst."], "search": "The learned potential PET-MAD relaxed 56 starts, and then 32 changes to the lowest. The starts brought the free molecule down onto the layer or into a hole in it, or took its poses from the clean face, so a lower form may lie behind a barrier. Another learned potential relaxed the lowest again. DFT relaxed 4 of the proposed structures.", "reaction": "Si3H8(g) → Si3H8*", "its_energy_eV": {"covered": {"rev-vdW-DF2": -0.69, "r²SCAN+rVV10": -0.64, "optB88-vdW": -0.83, "RPBE": 0.3, "range": "1.13 eV, 184% of their mean size (0.19 eV without RPBE)", "signs": "differ, but only by RPBE's"}, "clean": {"rev-vdW-DF2": -0.52, "r²SCAN+rVV10": -0.5, "optB88-vdW": -0.63, "RPBE": 0.28}}, "rise_from_the_clean_face_eV": {"rev-vdW-DF2": -0.17, "r²SCAN+rVV10": -0.15, "optB88-vdW": -0.21, "RPBE": 0.02, "range": "0.23 eV, 167% of their mean size (0.06 eV without RPBE)", "signs": "too near zero to tell"}, "in_rev-vdW-DF2": {"bonded": "it lies clear of the slab", "bonded_on_the_clean_face": "no bond to the slab", "bonds_to_the_slab_Å": "none, and the nearest contact is 3.05 Å", "own_bonds_Å": {"Si1–H2": 1.5, "Si1–H3": 1.5, "Si1–H4": 1.5, "Si1–Si5": 2.35, "Si5–H6": 1.5, "Si5–H7": 1.5, "Si5–Si8": 2.35, "Si8–H9": 1.5, "Si8–H10": 1.5, "Si8–H11": 1.5}, "bader_charge_e": -0.09, "bader_charges_e": {"Si1": 1.92, "Si5": 1.26, "Si8": 1.93}, "work_function_eV": {"the_layer_alone": 4.18, "with_it": 4.35}, "wavenumbers_cm-1": "32 39 41 57 71 97 104 167 177 341 375 409 424 449 542 552 653 672 828 843 890 891 900 914 917 2092 2108 2115 2121 2130 2134 2142 2144", "to_the_nearest_spectators_Å": ["H4–H(l) 2.59"], "structure_Å": "Si1 0.00 0.00 3.42; H2 0.55 -0.16 4.81; H3 1.16 0.12 2.48; H4 -0.78 -1.23 3.09; Si5 -1.37 1.91 3.39; H6 -2.20 1.89 4.65; H7 -2.33 1.90 2.24; Si8 -0.07 3.87 3.43; H9 1.06 3.80 2.45; H10 0.52 4.01 4.80; H11 -0.90 5.08 3.15; H(l) 0.05 -3.55 3.86"}, "notes": ["Some of the clean face's values are from a cell of another width."], "run_times": ["a search for a fragment's layers with the learned potential PET-MAD (274 atoms): 5,647 s on 16 vCPUs (AMD EPYC).", "anneals by molecular dynamics, and relaxations with a learned potential, and not DFT (170 atoms): 119 s on one shared H100.", "relaxations with a learned potential, and not DFT, 2 runs (170 to 181 atoms): 2 to 4 s each on one shared H100.", "rev-vdW-DF2 relaxation of a slab in our DFT code, 9 runs (170 to 181 atoms): 216 to 898 s each on 16 vCPUs (AMD EPYC, Intel Xeon).", "rev-vdW-DF2 single point on a slab in our DFT code, with a search for lower electronic states, 4 runs (170 to 181 atoms): 105 to 1,408 s each on 16 vCPUs (AMD EPYC, Intel Xeon).", "a search for a fragment's poses with the learned potential PET-MAD (155 atoms): 873 s on 16 vCPUs (AMD EPYC).", "a search for a fragment's poses among spectators with the learned potential PET-MAD (181 atoms): 543 s on 16 vCPUs (AMD EPYC).", "r²SCAN+rVV10 single point on a slab in our DFT code, with a search for lower electronic states, 2 runs (170 to 181 atoms): 313 to 949 s each on 16 vCPUs (AMD EPYC, Intel Xeon).", "optB88-vdW single point on a slab in our DFT code, with a search for lower electronic states, 2 runs (170 to 181 atoms): 325 to 367 s each on 16 vCPUs (Intel Xeon).", "RPBE single point on a slab in our DFT code, with a search for lower electronic states, 2 runs (170 to 181 atoms): 68 to 94 s each on 16 vCPUs (AMD EPYC).", "rev-vdW-DF2 force constants of an adsorbate by finite differences in our DFT code, 2 runs (181 atoms): 794 to 1,427 s each on 16 vCPUs (AMD EPYC, Intel Xeon)."]}